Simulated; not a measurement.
{"film": "Ru", "face": "Ru(10-11)", "precursor": "Ru(tmm)(CO)3", "co_reactants": ["N2H4"], "abbreviations": {"tmm": "trimethylenemethane, C4H6"}, "about": "A calculated cycle of thermal atomic layer deposition (ALD), in growth on one face of the film itself, so it says nothing of nucleation on another material. Its values are calculated, and use a measurement only where they say so. The precursor and the process may never have been tried, and volatility wasn't calculated. * marks an adsorbed species, (g) a gas and (s) a solid. Formulas show which atoms are joined, and no multiple bonds.", "caveat": "In rev-vdW-DF2's tests of this slab with Cl, CO and an adatom, a finer k-mesh than the energies' moved an energy of adsorption by up to 0.02 eV (1.0%), a wider cell (where the site was the same) by 0.008 eV (0.4%), and more held layers by 0.09 eV (4.8%), where the percentages are of those energies' mean size.", "series": ["Thermal ALD on Ru(10-11) with N2H4, in which the metal's precursor changes", "Thermal ALD on Ru(10-11) from Ru(tmm)(CO)3, in which the co-reactant changes", "Thermal ALD from Ru(tmm)(CO)3 and N2H4, in which the film or its face changes"], "conditions": "Ru(tmm)(CO)3 at 10 Pa for 2 s, then N2H4 at 100 Pa for 10 s, each followed by 5 s in vacuum.", "method": {"slab": "The slab was cut from the crystal at rev-vdW-DF2's lattice (a = 2.711, c = 4.276 Å), and is 6.5 Å thick, with its lowest 50% of atoms held. In rev-vdW-DF2 its surface energy is 10% above that of the lowest face that was tried, (0001).", "dft": "Plane-wave PAW DFT in our DFT code. Each adsorbed fragment and each step was calculated alone on a slab about 11 to 14 Å wide. Learned potentials proposed poses and paths, and rev-vdW-DF2 gave the structures and the adsorbates' harmonic vibrations. r²SCAN+rVV10, optB88-vdW and RPBE are single points on those. optB88-vdW is close kin to rev-vdW-DF2, so their agreement shows little. RPBE has no dispersion, and can leave a molecule unbound on those structures, which acts as a false barrier to its landing, so its kinetics means little for bulky precursors.", "network": "The steps were listed by rule: the loss of each ligand, the scissions of small fragments, chosen transfers of H and of ligands, and the ways to volatile products. A step outside that list may be faster. A metal complex or silane that any of our cycles doses is taken only in the pose in which it lands, even where a step makes it on the face. Some have a form that is lower by 0.2 to about 2 eV, so such a step can be far too slow. A larger ligand breaks down only by the one or two routes that a rough search with the learned potential PET-MAD found easiest, and takes H in one order. That choice matters: for one Ru precursor, adding other cycles' carbon fragments cut the growth 7 to 600 times, and the precursor's own deposition thousands of times.", "rates": "Harmonic transition-state theory, on the adsorbates' own modes less a saddle's lowest, with those under 50 cm⁻¹ raised to that, and ideal gases with their full entropy. There's no tunnelling, and equivalent paths count once. Diffusion and a molecule's landing in its adsorbed state are assumed to have no barrier. An atom joins or leaves a solid, with no barrier, as a bare adatom. On a flat face a lone one usually lies well above the solid, so the last ligand may leave more easily at a real step or island. A metal atom can also do so with one of the face's O, as at a kink, and in a further run with one halogen. Either can give etching, which may or may not be real. Where DFT's layers of a compound film's own elements, or of Al or Zn, gather into islands, atoms also pass straight between those and the solids, which can speed etching as well as growth, though a step's values are a lone adatom's. Other atoms first have to leave theirs.", "simulation": "Our own mean-field rate equations, with 15 sites a nm² and nothing fitted to measurements, ran from the clean face for up to 100 cycles. Residues can go on building up for thousands, so even a growth that isn't marked as still changing may later fall, or stop. By-products never return, one with a metal, Si or B but no C or H leaves no faster than its vapour pressure in that functional allows (where it isn't also a reactant, and the calculated solids and 100 Pa of O2 can make it up; RPBE's is often many powers of ten above the others', and can give false etching), and the face keeps its structure. In a cycle, residues stay on top and block the face, and a solid that their chemical potentials favour is only noted. The precursor was also run by itself, on the steps that all its cycles on this face share, and once more with its metal's carbides, nitrides, oxides and phosphides free to grow and one atomic layer of the film within reach. Any carbon of its own can also become graphite, with no barrier, in a third such run, and in no other. In those three its own O, and its N except on a nitride, are crowded as its other fragments are. No other solid has a surface of its own, so the model can miss the growth of an oxide that ends a real window. The cycles ended sooner only where they repeated exactly, or were very slow to integrate. Any others are marked as still changing if their deposit varied by over 5% plus 0.005 atoms a nm² in the last 30, unless they swing. A swing's mean can depend on the time steps. Bare foreign adatoms that are under 1e-20 a site name no solid, unless the face also holds islands of them, or bare carbon chains.", "crowding": "A fragment's binding weakens as in DFT's layers of it, or of one with the same two or more atoms other than H, and steeply beyond the densest, which a small cell can make too sharp for a large ligand. Any other, and NH3, is raised by the layer's spreading pressure times its van der Waals footprint, and if it's volatile by at most its binding. Any attraction in DFT's layers is left out, unless single atoms gather into islands. A gas with a calculated vapour pressure counts as volatile above 1e-4 Pa, a sharp switch that can itself start or stop the growth. Only this cycle's own layers lend their curves, so another cycle on this face may crowd the same fragment differently. A molecule that may lie on top of the layer takes almost no room, so one that evaporates slowly can pile up past a layer. A metal complex's saddle is raised as its reactants are, and any other by the mean of its two sides. There are no hydrogen bonds between unlike species, so NH3 and H2O are hindered too much. In 5678 of our rev-vdW-DF2 calculations of a fragment or a saddle in a layer of another, made after this rule was chosen, the mean rise was 0.52 eV, and 0.80 eV by this rule, whose mean error was 0.50 eV (77% of the rises' mean size). 40% of those layers were of O, CO, Cl or F, and 75% on pure metals. A full layer can jam, since a step's products need their whole size in it, which can give a false lack of growth. Growth can be very sensitive to those sizes: making one residue 7% smaller cut one cycle's a hundredfold, and giving fragments that differ only in H their own sizes, in place of one, moved some onsets by over 200 K, in several functionals alike. The model also assumes that H crowds only H, that bare metal atoms crowd only each other, that a co-reactant's own O, N, halogen, Si, B, Al or Zn species crowd only each other (but for O beside a halide or oxide precursor), and that all the rest crowd each other. In DFT's layers those groups do crowd each other. The assumption stands in for a real layer's defects and for reactions on top of it, so the groups' amounts can add up to more than a real face holds. One further run has a single group. Where a layer was calculated in two cells, and its lone fragment binds more strongly in the wider one than in the narrower, that gain is left out, as is any smaller repulsion."}, "checks_against_measurements": ["This model missed our pass mark against published processes (70% of each outcome right, and temperatures within 50 K, better than guessing their median and 75% in order). So did an earlier version, whose cases guided its changes. It ran at its own doses, on flat faces, and is fitted to no case, but wasn't built blind to any. Growth counted, self-limited or not, at any temperature that the paper tried, unless one foreign solid stayed favoured. The figures are rev-vdW-DF2's. Its new cases are too few for a pass. Of 6 processes that grew the metal, it grew it in 3, but all of those are just old cases with one more dose. In 6 that grew an oxide or a nitride, it grew no metal, but nothing else either. For 7 precursors, its temperatures of decomposition were a mean 219 K from the published ones (42% of the absolute temperature; +162 K with its sign), or 120 K (23%; +40 K) if their carbon can become graphite, against 85 K for guessing their median. Many of the published ones are only upper bounds, and one is disputed. On the old cases, which are no test of the changes, it grew the metal in 19 of the 24 that did (RPBE in 4, and rev-vdW-DF2 in 2 if every adsorbate crowds every other), and wrongly in 3 of the 11 that didn't. It was off by 78 K (16%; +58 K) in 18 lowest reported temperatures of growth, against 47 K for guessing, and by 267 K (50%; +255 K) in 8 of decomposition, or 126 K (24%; +37 K) with graphite, against 86 K. Temperatures outside 50 to 650 °C count as those ends, and without graphite 9 of the 15 precursors didn't decompose below 650 °C. Most of the processes that grew the metal burn the ligands of Ru, Rh or Ir, and none confirms the model's growth from a chloride, or of a silicide or an aluminide.", "The model also missed our pass mark on published processes for Co, Cu, Ni, Pt, W and four nitrides, with no silicide or aluminide among them. They were listed beforehand, but the model was then changed after runs on closely related cycles, and a few weren't calculated. In rev-vdW-DF2 it grew the metal in 13 of 15 that did (7 if every adsorbate crowds every other, and 4 in RPBE), though two of those were only a Cu precursor's own decomposition. The count stayed at 13 until more of nitrogen's steps were added, which made it 14, but that came after these results had been seen, so the gain is no test. It grew the metal in just 2 of 12 more that had been set aside as poorer tests. It grew a conducting nitride in 2 of 10 that did, and only from 450 °C. Of 28 that gave an oxide, another nitride or nothing, it wrongly grew the conductor in 11 (4 with that crowding), and nothing in 14. With O₂ or O₃ as the only co-reactant, all 12 processes of Co, Cu, Ni and W really gave oxides, but it gave the metal in 7. It was off by a mean 122 K (23% of the absolute temperature; +89 K with its sign) in 11 lowest reported temperatures of growth, most of all on the nitrides, against 79 K for guessing their median. In 11 temperatures of decomposition, many only bounds and none on Cu or Ni, it was off by 264 K (51%; +264 K), or 135 K (26%; +84 K) with graphite, against 66 K. Those figures count as 650 °C the 2 that didn't grow below that, and the 7 that didn't decompose (1 with graphite).", "Against the tabulated enthalpies of 26 whole reactions of 12 precursors (halides, carbonyls and RuO₄), for each molecule of precursor, the mean absolute error was 1.57 eV (47% of the mean size) in rev-vdW-DF2, 1.59 (47%) in r²SCAN+rVV10, 1.94 (57%) in optB88-vdW and 1.76 (52%) in RPBE. Every one was too far uphill in every method, so the methods' spread doesn't show this error. VASP repeated three of them in all but RPBE, and was a further 0.05 to 0.36 eV uphill (2% to 13% of the error). In rev-vdW-DF2, 93 differences between them of over 0.3 eV (5.1 on average) were 15% off, and 95% had the right sign. So rev-vdW-DF2 missed our pass mark (0.5 eV and 15%). For 3 that burn two precursors' ligands, the mean absolute error was 5.53 eV (8.9% of the mean size) in rev-vdW-DF2, 4.46 (7.1%) in r²SCAN+rVV10, 5.67 (9.1%) in optB88-vdW and 4.88 (7.8%) in RPBE. So rev-vdW-DF2 missed our pass mark (the same).", "Against 15 barriers of small molecules on Ru, Rh, Ir and NiAl, derived from measurements (three are those of functionals that match molecular beams, one of them RPBE), the mean absolute error was 0.41 eV (46% of the mean size) in rev-vdW-DF2, 0.50 (55%) in r²SCAN+rVV10, 0.35 (39%) in optB88-vdW and 0.16 (18%) in RPBE. On average rev-vdW-DF2 put the 7 from the gas 0.56 eV (77%) too low, the 5 splittings on the surface 0.29 eV (31%) too low and the 3 recombinations 0.28 eV (22%) too high. In rev-vdW-DF2, 29 differences between them of over 0.2 eV (0.87 on average) were 58% off, and 86% had the right sign. So rev-vdW-DF2 missed our pass mark (0.2 eV and 25%, with differences under 50% off and 85% right in sign). RPBE met it. Trends between faces are barely tested. No measured case had a halogen, a precursor or a large ligand, or was on Mo or a silicide.", "Against 9 binding energies of H, O and small molecules on Ru, Rh and Ir, derived from measurements, the mean absolute error was 0.33 eV (29% of the mean size) in rev-vdW-DF2, 0.49 (43%) in r²SCAN+rVV10, 0.33 (29%) in optB88-vdW and 0.29 (25%) in RPBE. In rev-vdW-DF2, all of them were too strong. RPBE's error is mostly that of NH₃ and two alkanes, which it binds too weakly or not at all. In rev-vdW-DF2, 7 differences between them of over 0.2 eV (0.61 on average) were 25% off, and 100% had the right sign. So rev-vdW-DF2 missed our pass mark (0.2 eV and 25%, with differences under 50% off and 85% right in sign). Trends between faces are barely tested. No measured case had a halogen, a precursor or a large ligand, or was on Mo or a compound."], "this_network": {"fragments": 70, "steps": {"with a saddle": 104, "with no saddle on their lowest proposed path": 2, "with an estimated top": 1}, "layers": 17}, "how_steps_are_given": "Each functional's list is the reaction energy and the barrier (electronic, in eV), and log10 of the rate constant per second at 200, 300 and 400 °C. All are for the bare face, and count from reactants that lie apart, so crowding changes them. A rate is the constant times each reactant's coverage, and a landing's is for one site at its dose's pressure. The bonds and the prefactor are rev-vdW-DF2's, and the prefactor goes with the electronic barrier at 300 °C. The lists of fastest steps rank only scissions, chosen transfers and desorption, and not additions or most other reverse steps, which may be faster.", "cycle": {"simulation": "rev-vdW-DF2's at 375 °C", "outcome": "self-limited growth", "its last cycle's balance for each Ru atom, to two figures, without traces but with side reactions, which an endless supply of gas can make huge": "Ru(tmm)(CO)3(g) + 6600 N2H4(g) → Ru(s) + 4 HCN(g) + 3 CO(g) + 13000 H2(g) + 6600 N2(g)", "route": "One closed route along that cycle's net flows, for one unit of Ru. Others run beside it, so its net reaction needn't be the balance.", "net": {"reaction": "Ru(tmm)(CO)3(g) + 2 N2H4(g) → Ru(s) + 4 HCN(g) + 3 CO(g) + 5 H2(g)", "electronic energy, and free energy at 200, 300 and 400 °C with each gas at 1 bar, in eV": {"rev-vdW-DF2": [7.03, -0.49, -1.74, -3.01], "r²SCAN+rVV10": [7.91, 0.4, -0.86, -2.13], "optB88-vdW": [6.58, -0.94, -2.2, -3.47], "RPBE": [6.13, -1.39, -2.65, -3.91]}, "agreement": "The functionals agree on the sign at 300 °C, where they differ by up to 1.79 eV, or 96% of its mean size.", "by_other_methods": {"about": "Enthalpy at 298 K, partly from measurement. The gases and the solid's free atoms are in each method, in Gaussians, with rev-vdW-DF2's vibrations. The atoms condense by their elements' measured enthalpies of sublimation (CRC Handbook, 2000), and a compound forms from its elements in rev-vdW-DF2. It has no spin–orbit coupling, whose lowering of a heavy atom would put deposition further downhill. No rate or simulation uses it. Against the tabulated enthalpies of 12 reductions of gaseous halides and oxides by H₂, the mean absolute error was 0.46 eV (20% of the mean size) in ωB97M-V, 0.55 (23%) in ωB97M(2) and 0.35 (15%) in CCSD(T). So ωB97M-V missed our pass mark (0.5 eV and 15%). On the 26 reactions by which the slabs' methods were checked, the mean absolute error was 0.72 eV (21% of the mean size) in ωB97M-V, 0.85 (25%) in ωB97M(2) and 0.32 (9.4%) in CCSD(T). On the 3 that burn ligands, the mean absolute error was 1.68 eV (2.7% of the mean size) in ωB97M-V, 1.68 (2.7%) in ωB97M(2) and 0.32 (2.1%) in CCSD(T) (on the 1 that gave a value). No scored case had Rh or Ir.", "enthalpy_at_25_°C_eV": {"CCSD(T)": 4.04, "ωB97M-V": 4.14, "ωB97M(2)": 4.66}}}, "doses": [{"dose": "Ru(tmm)(CO)3", "sum": "Ru(tmm)(CO)3(g) + 2 C* → Ru(s) + 2 CHCC* + 3 CO(g) + 2 H2(g)", "steps": [{"step": "Ru(tmm)(CO)3(g) → Ru(tmm)(CO)3*", "rev-vdW-DF2": [-4.3, 0.0, 3.7, 3.7, 3.6], "r²SCAN+rVV10": [-4.97, 0.0, 3.7, 3.7, 3.6], "optB88-vdW": [-4.0, 0.0, 3.7, 3.7, 3.6], "RPBE": [-1.7, 0.0, 3.7, 3.7, 3.6]}, {"step": "Ru(tmm)(CO)3* → Ru(tmm)(CO)2* + CO*", "rev-vdW-DF2": [-0.86, 0.17, 10.9, 11.2, 11.5], "r²SCAN+rVV10": [-0.85, 0.2, 10.6, 11.0, 11.3], "optB88-vdW": [-0.88, 0.14, 11.3, 11.6, 11.7], "RPBE": [-0.72, 0.08, 11.9, 12.1, 12.2], "bonds_at_the_saddle": "Ru–C 2.16 Å", "log10_prefactor": 12.8}, {"step": "Ru(tmm)(CO)2* → Ru(tmm)(CO)* + CO*", "rev-vdW-DF2": [-0.38, 0.36, 10.0, 10.7, 11.2], "r²SCAN+rVV10": [-0.39, 0.45, 9.0, 9.9, 10.5], "optB88-vdW": [-0.32, 0.26, 11.0, 11.5, 11.9], "RPBE": [-0.53, 0.05, 13.0, 13.1, 13.1], "bonds_at_the_saddle": "Ru–C 2.41 Å", "log10_prefactor": 13.9}, {"step": "Ru(tmm)(CO)* → Ru(tmm)* + CO*", "rev-vdW-DF2": [-0.11, 0.2, 10.7, 11.1, 11.3], "r²SCAN+rVV10": [-0.15, 0.22, 10.5, 10.9, 11.2], "optB88-vdW": [-0.09, 0.11, 11.6, 11.8, 12.0], "RPBE": [-0.12, 0.09, 11.8, 12.0, 12.2], "bonds_at_the_saddle": "Ru–C 2.28 Å", "log10_prefactor": 12.8}, {"step": "Ru(tmm)* → Ru(CH2C(CH)CH2)* + H*", "rev-vdW-DF2": [-0.27, 0.4, 10.2, 10.7, 11.0], "r²SCAN+rVV10": [-0.29, 0.44, 9.7, 10.3, 10.7], "optB88-vdW": [-0.16, 0.49, 9.2, 9.9, 10.4], "RPBE": [-0.13, 0.53, 8.7, 9.5, 10.0], "bonds_at_the_saddle": "C–H 1.59 Å", "log10_prefactor": 14.1}, {"step": "Ru(CH2C(CH)CH2)* → Ru* + CH2C(CH)CH2*", "rev-vdW-DF2": [0.05, 0.84, 4.4, 6.0, 7.1], "r²SCAN+rVV10": [0.08, 0.89, 3.9, 5.5, 6.7], "optB88-vdW": [0.03, 0.85, 4.3, 5.8, 6.9], "RPBE": [0.12, 0.94, 3.4, 5.1, 6.3], "bonds_at_the_saddle": "Ru–C 2.40 Å", "log10_prefactor": 13.3}, {"step": "CH2C(CH)CH2* → CH2C(C)CH2* + H*", "rev-vdW-DF2": [-0.55, 0.26, 11.3, 11.6, 11.8], "r²SCAN+rVV10": [-0.65, 0.23, 11.6, 11.9, 12.1], "optB88-vdW": [-0.46, 0.33, 10.5, 11.0, 11.3], "RPBE": [-0.59, 0.22, 11.6, 11.9, 12.1], "bonds_at_the_saddle": "C–H 1.45 Å", "log10_prefactor": 13.9}, {"step": "CH2C(C)CH2* → CH2C(C)CH* + H*", "rev-vdW-DF2": [-0.15, 0.55, 8.4, 9.2, 9.7], "r²SCAN+rVV10": [-0.22, 0.55, 8.4, 9.2, 9.8], "optB88-vdW": [-0.02, 0.66, 7.2, 8.2, 8.9], "RPBE": [0.01, 0.71, 6.7, 7.8, 8.6], "bonds_at_the_saddle": "C–H 1.63 Å", "log10_prefactor": 14.0}, {"step": "CH2C(C)CH* → CH2CC* + CH*", "rev-vdW-DF2": [-0.83, 0.66, 6.6, 7.8, 8.6], "r²SCAN+rVV10": [-0.95, 0.67, 6.5, 7.7, 8.6], "optB88-vdW": [-0.82, 0.68, 6.4, 7.6, 8.4], "RPBE": [-0.86, 0.67, 6.5, 7.7, 8.5], "bonds_at_the_saddle": "C–C 1.98 Å", "log10_prefactor": 13.6}, {"step": "CH2CC* → CHCC* + H*", "rev-vdW-DF2": [-0.24, 0.49, 9.4, 10.1, 10.6], "r²SCAN+rVV10": [-0.31, 0.49, 9.4, 10.1, 10.6], "optB88-vdW": [-0.12, 0.59, 8.3, 9.2, 9.8], "RPBE": [-0.1, 0.61, 8.2, 9.1, 9.7], "bonds_at_the_saddle": "C–H 1.56 Å", "log10_prefactor": 14.4}, {"step": "CO* → CO(g)", "times": "3", "rev-vdW-DF2": [2.19, 2.19, -6.9, -2.9, -0.2], "r²SCAN+rVV10": [2.37, 2.37, -8.8, -4.5, -1.5], "optB88-vdW": [2.07, 2.07, -5.6, -1.8, 0.7], "RPBE": [1.63, 1.63, -0.9, 2.0, 4.0], "log10_prefactor": 16.3}, {"step": "CH* + C* → CHC*", "rev-vdW-DF2": [1.05, 1.58, -3.8, -0.8, 1.3], "r²SCAN+rVV10": [1.2, 1.72, -5.2, -2.0, 0.2], "optB88-vdW": [0.97, 1.55, -3.5, -0.6, 1.4], "RPBE": [0.96, 1.52, -3.1, -0.3, 1.7], "bonds_at_the_saddle": "C–C 1.92 Å", "log10_prefactor": 13.1}, {"step": "CHC* + C* → CHCC*", "rev-vdW-DF2": [0.85, 1.76, -5.8, -2.5, -0.2], "r²SCAN+rVV10": [0.99, 1.86, -6.8, -3.3, -0.9], "optB88-vdW": [0.73, 1.76, -5.8, -2.5, -0.2], "RPBE": [0.79, 1.75, -5.6, -2.3, -0.1], "bonds_at_the_saddle": "C–C 1.82 Å", "log10_prefactor": 13.0}, {"step": "2 H* → H2*, with no saddle by assumption", "times": "2", "note": "Many starts of H2* fell apart as they relaxed on the learned potential PET-MAD, so the simulation lets it split and rejoin with no saddle, beside any path that has one. DFT didn't test that.", "reaction_energy_eV": {"rev-vdW-DF2": 0.81, "r²SCAN+rVV10": 0.92, "optB88-vdW": 0.74, "RPBE": 0.74}}, {"step": "H2* → H2(g)", "times": "2", "rev-vdW-DF2": [0.53, 0.53, 9.0, 9.9, 10.5], "r²SCAN+rVV10": [0.68, 0.68, 7.4, 8.6, 9.4], "optB88-vdW": [0.47, 0.47, 9.6, 10.4, 10.9], "RPBE": [0.32, 0.32, 11.3, 11.8, 12.1], "log10_prefactor": 14.6}, {"step": "Ru* → Ru(s)", "reaction_energy_eV": {"rev-vdW-DF2": -0.82, "r²SCAN+rVV10": -0.86, "optB88-vdW": -0.75, "RPBE": -0.7}}]}, {"dose": "N2H4", "sum": "2 N2H4(g) + 2 CHCC* → 4 HCN(g) + 3 H2(g) + 2 C*", "steps": [{"step": "N2H4(g) → N2H4*", "times": "2", "rev-vdW-DF2": [-1.83, 0.0, 5.2, 5.1, 5.1], "r²SCAN+rVV10": [-2.01, 0.0, 5.2, 5.1, 5.1], "optB88-vdW": [-1.8, 0.0, 5.2, 5.1, 5.1], "RPBE": [-0.96, 0.0, 5.2, 5.1, 5.1]}, {"step": "CHCC* → CHC* + C*", "times": "2", "rev-vdW-DF2": [-0.85, 0.91, 3.7, 5.3, 6.5], "r²SCAN+rVV10": [-0.99, 0.87, 4.2, 5.7, 6.8], "optB88-vdW": [-0.73, 1.04, 2.4, 4.3, 5.6], "RPBE": [-0.79, 0.96, 3.2, 4.9, 6.1], "bonds_at_the_saddle": "C–C 1.82 Å", "log10_prefactor": 13.4}, {"step": "N2H4* → 2 NH2*", "times": "2", "rev-vdW-DF2": [-2.09, 0.37, 10.0, 10.5, 10.9], "r²SCAN+rVV10": [-2.21, 0.44, 9.2, 9.9, 10.4], "optB88-vdW": [-2.13, 0.34, 10.2, 10.8, 11.1], "RPBE": [-2.0, 0.43, 9.3, 10.0, 10.5], "bonds_at_the_saddle": "N–N 1.82 Å", "log10_prefactor": 13.8}, {"step": "CHC* → CH* + C*", "times": "2", "rev-vdW-DF2": [-1.05, 0.52, 7.7, 8.6, 9.2], "r²SCAN+rVV10": [-1.2, 0.52, 7.7, 8.6, 9.2], "optB88-vdW": [-0.97, 0.58, 7.0, 8.1, 8.8], "RPBE": [-0.96, 0.55, 7.3, 8.3, 9.0], "bonds_at_the_saddle": "C–C 1.92 Å", "log10_prefactor": 13.2}, {"step": "NH2* → NH* + H*", "times": "4", "rev-vdW-DF2": [-0.64, 0.71, 7.3, 8.4, 9.1], "r²SCAN+rVV10": [-0.74, 0.71, 7.3, 8.3, 9.1], "optB88-vdW": [-0.54, 0.81, 6.3, 7.5, 8.4], "RPBE": [-0.46, 0.83, 6.0, 7.3, 8.2], "bonds_at_the_saddle": "N–H 1.40 Å", "log10_prefactor": 14.6}, {"step": "CH* → C* + H*", "times": "2", "rev-vdW-DF2": [-0.12, 0.9, 5.1, 6.6, 7.6], "r²SCAN+rVV10": [-0.23, 0.88, 5.3, 6.8, 7.8], "optB88-vdW": [-0.03, 1.01, 4.0, 5.7, 6.8], "RPBE": [-0.03, 0.97, 4.4, 6.0, 7.1], "bonds_at_the_saddle": "C–H 1.47 Å", "log10_prefactor": 14.5}, {"step": "NH* → H* + N*", "times": "4", "rev-vdW-DF2": [-0.03, 1.23, 1.7, 3.8, 5.2], "r²SCAN+rVV10": [-0.09, 1.28, 1.2, 3.3, 4.8], "optB88-vdW": [0.03, 1.25, 1.4, 3.5, 5.0], "RPBE": [-0.01, 1.16, 2.4, 4.4, 5.7], "bonds_at_the_saddle": "N–H 1.52 Å", "log10_prefactor": 14.5}, {"step": "C* + N* → CN*", "times": "4", "rev-vdW-DF2": [0.94, 2.12, -9.3, -5.4, -2.7], "r²SCAN+rVV10": [1.04, 2.25, -10.7, -6.6, -3.6], "optB88-vdW": [0.81, 2.11, -9.2, -5.3, -2.6], "RPBE": [0.79, 2.06, -8.7, -4.9, -2.2], "bonds_at_the_saddle": "C–N 1.76 Å", "log10_prefactor": 13.2}, {"step": "CN* + H* → HCN*", "times": "4", "rev-vdW-DF2": [0.34, 0.84, 4.1, 5.6, 6.8], "r²SCAN+rVV10": [0.49, 0.92, 3.2, 5.0, 6.2], "optB88-vdW": [0.28, 0.84, 4.1, 5.7, 6.8], "RPBE": [0.34, 0.85, 4.0, 5.6, 6.7], "bonds_at_the_saddle": "C–H 1.44 Å", "log10_prefactor": 13.0}, {"step": "HCN* → HCN(g)", "times": "4", "rev-vdW-DF2": [2.44, 2.44, -8.7, -4.2, -1.1], "r²SCAN+rVV10": [2.66, 2.66, -11.1, -6.2, -2.8], "optB88-vdW": [2.3, 2.3, -7.2, -3.0, 0.0], "RPBE": [1.6, 1.6, 0.3, 3.2, 5.2], "log10_prefactor": 17.2}, {"step": "2 H* → H2*, with no saddle by assumption", "times": "3", "values": "as above"}, {"step": "H2* → H2(g)", "times": "3", "values": "as above"}]}]}, "competing_reactions": {"fastest_steps_of_each_reactant_and_ligand": {"Ru(tmm)(CO)3*": [{"step": "Ru(tmm)(CO)3* → Ru(tmm)(CO)2* + CO*", "values": "as above"}, {"step": "Ru(tmm)(CO)3* → Ru(CH2C(CH)CH2)(CO)3* + H*", "rev-vdW-DF2": [-0.74, 0.55, 8.8, 9.6, 10.1], "r²SCAN+rVV10": [-0.79, 0.57, 8.6, 9.4, 10.0], "optB88-vdW": [-0.74, 0.63, 8.0, 8.9, 9.6], "RPBE": [-0.68, 0.63, 7.9, 8.9, 9.5], "bonds_at_the_saddle": "C–H 1.67 Å", "log10_prefactor": 14.4}, {"step": "Ru(tmm)(CO)3* → Ru(CO)3* + tmm*", "note": "Its top is the highest of several saddles. In DFT further bonds parted beyond its top.", "rev-vdW-DF2": [-0.61, 0.77, 6.7, 7.9, 8.8], "r²SCAN+rVV10": [-0.61, 0.77, 6.8, 8.0, 8.8], "optB88-vdW": [-0.61, 0.9, 5.4, 6.8, 7.8], "RPBE": [-0.48, 0.98, 4.5, 6.1, 7.2], "bonds_at_the_saddle": "Ru–C 3.27 Å", "log10_prefactor": 14.7}, {"step": "Ru(tmm)(CO)3* → Ru(tmm)(CO)3(g)", "rev-vdW-DF2": [4.3, 4.3, -27.2, -19.1, -13.4], "r²SCAN+rVV10": [4.97, 4.97, -34.3, -24.9, -18.4], "optB88-vdW": [4.0, 4.0, -24.0, -16.4, -11.2], "RPBE": [1.7, 1.7, 0.6, 3.8, 6.0], "log10_prefactor": 18.8}], "N2H4*": [{"step": "N2H4* → 2 NH2*", "values": "as above"}, {"step": "N2H4* → NH2NH* + H*", "rev-vdW-DF2": [-0.89, 0.73, 7.2, 8.2, 8.9], "r²SCAN+rVV10": [-1.0, 0.77, 6.7, 7.8, 8.6], "optB88-vdW": [-0.81, 0.78, 6.6, 7.8, 8.5], "RPBE": [-0.71, 0.85, 5.9, 7.2, 8.1], "bonds_at_the_saddle": "N–H 1.46 Å", "log10_prefactor": 14.6}, {"step": "N2H4* → N2H4(g)", "rev-vdW-DF2": [1.83, 1.83, -1.5, 1.7, 3.9], "r²SCAN+rVV10": [2.01, 2.01, -3.4, 0.1, 2.6], "optB88-vdW": [1.8, 1.8, -1.2, 2.0, 4.2], "RPBE": [0.96, 0.96, 7.7, 9.3, 10.4], "log10_prefactor": 17.8}], "tmm*": [{"step": "tmm* → CH2C(CH)CH2* + H*", "rev-vdW-DF2": [-0.13, 0.47, 9.1, 9.9, 10.4], "r²SCAN+rVV10": [-0.21, 0.49, 9.0, 9.7, 10.3], "optB88-vdW": [-0.04, 0.53, 8.5, 9.4, 9.9], "RPBE": [-0.05, 0.48, 9.1, 9.8, 10.3], "bonds_at_the_saddle": "C–H 1.65 Å", "log10_prefactor": 14.0}], "CO*": [{"step": "CO* → C* + O*", "rev-vdW-DF2": [-0.78, 1.51, -3.3, -0.5, 1.4], "r²SCAN+rVV10": [-0.95, 1.5, -3.2, -0.5, 1.4], "optB88-vdW": [-0.69, 1.59, -4.1, -1.3, 0.8], "RPBE": [-0.52, 1.73, -5.6, -2.5, -0.3], "bonds_at_the_saddle": "C–O 1.76 Å", "log10_prefactor": 12.7}, {"step": "CO* → CO(g)", "values": "as above"}]}, "the_precursor_alone": {"about": "One dose and purge of the precursor on the clean face at 400 °C, in rev-vdW-DF2's simulation.", "gases_given_off_less_taken_up_per_nm2": {"CO(g)": 12, "H2(g)": 9.3, "Ru(tmm)(CO)3(g)": -4.0}, "left_on_each_nm2": {"CHCC*": 5.1, "C2*": 0.3}, "one_of_its_routes": "Ru(tmm)(CO)3(g) → Ru(s) + 4/3 CHCC* + 3 CO(g) + 7/3 H2(g)", "steps": [{"step": "Ru(tmm)(CO)3(g) → Ru(tmm)(CO)3*", "values": "as above"}, {"step": "Ru(tmm)(CO)3* → Ru(tmm)(CO)2* + CO*", "values": "as above"}, {"step": "Ru(tmm)(CO)2* → Ru(tmm)(CO)* + CO*", "values": "as above"}, {"step": "Ru(tmm)(CO)* → Ru(tmm)* + CO*", "values": "as above"}, {"step": "Ru(tmm)* → Ru* + tmm*", "rev-vdW-DF2": [-0.08, 0.28, 9.9, 10.4, 10.8], "r²SCAN+rVV10": [0.0, 0.36, 9.0, 9.6, 10.1], "optB88-vdW": [-0.09, 0.25, 10.2, 10.6, 11.0], "RPBE": [0.04, 0.37, 8.9, 9.6, 10.1], "bonds_at_the_saddle": "Ru–C 2.90 Å", "log10_prefactor": 12.8}, {"step": "tmm* → CH2C(CH)CH2* + H*", "values": "as above"}, {"step": "CH2C(CH)CH2* → CH2C(C)CH2* + H*", "values": "as above"}, {"step": "CH2C(C)CH2* → CH2C(C)CH* + H*", "values": "as above"}, {"step": "CH2C(C)CH* → CH2CC* + CH*", "values": "as above"}, {"step": "CH2CC* → CHCC* + H*", "values": "as above"}, {"step": "CO* → CO(g)", "times": "3", "values": "as above"}, {"step": "CH* → C* + H*", "times": "2/3", "values": "as above"}, {"step": "CH* + C* → CHC*", "times": "1/3", "values": "as above"}, {"step": "CHC* + C* → CHCC*", "times": "1/3", "values": "as above"}, {"step": "2 H* → H2*, with no saddle by assumption", "times": "7/3", "values": "as above"}, {"step": "H2* → H2(g)", "times": "7/3", "values": "as above"}, {"step": "Ru* → Ru(s)", "values": "as above"}]}, "by_thermodynamics": {"about": "Each reactant's most favourable overall reaction by itself or with the film, whatever its rate, among the calculated solids and this network's gases, by rev-vdW-DF2's free energy at 300 °C.", "Ru(tmm)(CO)3": {"reaction": "Ru(tmm)(CO)3(g) → Ru(s) + 4 C(s) + 3/2 CO2(g) + 3/2 CH4(g)", "electronic energy, and free energy at 200, 300 and 400 °C with each gas at 1 bar, in eV": {"rev-vdW-DF2": [-3.36, -4.34, -4.53, -4.72], "r²SCAN+rVV10": [-3.42, -4.4, -4.59, -4.78], "optB88-vdW": [-3.28, -4.26, -4.45, -4.64], "RPBE": [-2.65, -3.63, -3.83, -4.01]}, "agreement": "The functionals agree on the sign at 300 °C, where they differ by up to 0.76 eV, or 17% of its mean size."}, "N2H4": {"reaction": "N2H4(g) → 2 H2(g) + N2(g)", "electronic energy, and free energy at 200, 300 and 400 °C with each gas at 1 bar, in eV": {"rev-vdW-DF2": [-0.21, -1.88, -2.13, -2.38], "r²SCAN+rVV10": [-0.06, -1.73, -1.98, -2.23], "optB88-vdW": [-0.34, -2.0, -2.25, -2.51], "RPBE": [-0.4, -2.07, -2.32, -2.57]}, "agreement": "The functionals agree on the sign at 300 °C, where they differ by up to 0.34 eV, or 16% of its mean size."}}, "decomposition_in_the_gas": {"method": "Single points in Gaussian bases in our DFT code, on PBE0-D3(BJ) structures, for the single steps that a search with the learned potential OrbMol-v2 found likeliest. Saddles have transition-state theory's rates, and bonds that break without one a ceiling, from rejoining at every collision. The rates are for 10 Pa of the vapour in 100 Pa of N2, and are forward ones alone, so less is lost where the products rejoin. Surfaces, chains and routes of several steps aren't counted, and can be far faster. Against 5 measured rates of silanes' and aluminium alkyls' eliminations at high pressure, the rates were off by a mean factor of 18.1 in ωB97M-V, 19.8 in PBE0-D3(BJ) and 86.0 in r²SCAN-D4. As free-energy barriers, in ωB97M-V, 8 differences between them of over 0.2 eV (0.68 on average) were 29% off, and 100% had the right sign. So ωB97M-V missed our pass mark (tenfold, with differences under 50% off and 85% right in sign). No transition metal's rate was checked, nor the slowing at low pressure. These rates aren't in the simulation.", "Ru(tmm)(CO)3": {"fastest_at_400_°C": "Ru(tmm)(CO)3 → Ru(tmm)(CO)2 + CO", "log10 of a ceiling on the calculated channels' forward rate per second at 200, 300 and 400 °C": {"ωB97M-V": [-0.9, 2.5, 4.6], "PBE0-D3(BJ)": [-3.2, 0.6, 3.2], "r²SCAN-D4": [-3.7, 0.2, 2.9], "ωB97M(2)": [-2.6, 1.1, 3.6], "CCSD(T)": [-1.5, 2.0, 4.3]}}, "N2H4": {"fastest_at_400_°C": "N2H4 → 2 NH2", "doubts": ["The total lacks N2H4 → NHNH + H2, which has no rate but may be faster."], "log10 of a ceiling on the calculated channels' forward rate per second at 200, 300 and 400 °C": {"ωB97M-V": [-16.7, -11.6, -8.0], "PBE0-D3(BJ)": [-16.1, -11.1, -7.6], "r²SCAN-D4": [-13.5, -9.0, -5.9], "ωB97M(2)": [-16.8, -11.7, -8.1], "CCSD(T)": [-15.6, -10.7, -7.3]}}}}, "simulated_growth": {"about": "Simulated every 25 °C. Growth is the metal's atoms a nm² in the last cycle, and counts from 0.15. It's unlimited, as in chemical vapour deposition, if it's over 30 or if a dose of the precursor by itself still deposits over a quarter as much after 200 to 1,900 s of it, on the shared steps, which lack any traps or routes that this cycle's add. That deposit may then still be changing, by tenfold or more. What one reactant deposits otherwise is named at about that share, and etching is a net loss of the metal. Such rates assume an endless supply of gas. Self-limited growth needn't be saturated, since the cycle may clear the residues that stop a reactant by itself. A window is where growth is self-limited, the metal's share of the deposit is within 9 at.% of the film's, the precursor doesn't go on depositing with its residues, and no foreign solid is named. One is named only if it's favoured at the end of every dose (in unlimited growth, of the precursor's), among the elements and the incomplete set of compounds, nearly all binary, that were calculated. The face also has to hold over one atom a nm² of each of its foreign elements, even if only in whole ligands, so a solid may be favoured within a window too. Of several, the one that gains most for each of its atoms is named, though another may be more stable. Where the cycles swing, and no solid passes that test in all of them, one that passes it in over half of them is named. All four functionals put every checked deposition from a halide, a carbonyl or RuO4 too far uphill, by about half of its enthalpy's mean size, so a lack of growth, or etching, may be false even where they agree.", "doubt": "The precursor's carbon has no sink in the model's main runs, so any that stays shuts the face, and limits the growth by assumption. A lack of deposition by the precursor alone, or a window's upper end, is therefore no sign that it's stable. In the other limit, if its carbon can also become graphite with no barrier, which may be too easy, the precursor alone first goes on depositing at 275 °C in rev-vdW-DF2. Only bare C atoms and chains become graphite, so any other fragments can jam the face, and delay that by over 100 K. Whether rev-vdW-DF2 has a window rests on which adsorbates are assumed to crowd each other.", "rev-vdW-DF2": {"outcomes": {"50 to 300 °C": "no growth of Ru, with solid C favoured", "325 °C": "self-limited growth, with solid C favoured", "350 to 650 °C": "self-limited growth"}, "°C": [100, 150, 200, 250, 300, 350, 400], "Ru in a cycle": [0, 0, 0, 0, 0, 3.0, 3.0], "Ru from the precursor alone, with no sink for its carbon": [0, 0, 0, 0, 0, 0, 0], "Ru from the precursor alone, if its residues can form solids, and its carbon graphite, with no barrier": [0, 0, 0, 0.019, 5.4, 7.0, 26], "where_the_layer_swings_from_cycle_to_cycle_so_that_the_last_ones'_mean_is_given": "325 °C", "C left in broken ligands by its first dose": [8.2, 15, 16, 16, 16, 16, 16], "at_300_°C_where_the_cycles_give_no_growth": {"left_on_each_nm2": {"N*": 7.9, "CHCC*": 5.2}, "most_limiting_step": "C* + N* → CN*, in the dose and purge of N2H4. Its barrier on the bare face is 2.12 eV. Made ten times faster both ways, it raises the growth a few cycles later from 0.0027 to 3.6, the most of 29 tried that pile up no residue. Over the last 20 of 200 more cycles the mean growth is 3.6 with that haste, and 0.0027 without."}}, "r²SCAN+rVV10": {"outcomes": {"50 to 325 °C": "no growth of Ru, with solid C favoured", "350 °C": "self-limited growth, with solid C favoured", "375 to 650 °C": "self-limited growth"}, "°C": [100, 150, 200, 250, 300, 350, 400], "Ru in a cycle": [0, 0, 0, 0, 0, 2.4, 3.0], "Ru from the precursor alone, with no sink for its carbon": [0.019, 0, 0, 0, 0, 0, 0], "Ru from the precursor alone, if its residues can form solids, and its carbon graphite, with no barrier": [0.024, 0, 0, 0, 5.3, 6.0, 14], "C left in broken ligands by its first dose": [7.5, 12, 16, 16, 16, 16, 16], "at_325_°C_where_the_cycles_give_no_growth": {"left_on_each_nm2": {"N*": 8.5, "CHCC*": 5.3}, "most_limiting_step": "C* + N* → CN*, in the dose and purge of N2H4. Its barrier on the bare face is 2.25 eV. Made ten times faster both ways, it raises the growth a few cycles later from 0.0033 to 3.7, the most of 28 tried that pile up no residue. Over the last 20 of 200 more cycles the mean growth is 3.7 with that haste, and 0.0033 without."}}, "optB88-vdW": {"outcomes": {"50 to 325 °C": "no growth of Ru, with solid C favoured", "350 to 650 °C": "self-limited growth"}, "°C": [100, 150, 200, 250, 300, 350, 400], "Ru in a cycle": [0, 0, 0, 0, 0, 3.1, 3.1], "Ru from the precursor alone, with no sink for its carbon": [0, 0, 0, 0, 0, 0, 0], "Ru from the precursor alone, if its residues can form solids, and its carbon graphite, with no barrier": [0, 0, 0, 0, 5.3, 5.7, 10], "C left in broken ligands by its first dose": [10, 15, 16, 16, 16, 16, 16], "at_325_°C_where_the_cycles_give_no_growth": {"left_on_each_nm2": {"N*": 6.2, "CHCC*": 5.2}, "most_limiting_step": "C* + N* → CN*, in the dose and purge of N2H4. Its barrier on the bare face is 2.11 eV. Made ten times faster both ways, it raises the growth a few cycles later from 0.0083 to 3.3, the most of 37 tried that pile up no residue. Over the last 20 of 200 more cycles the mean growth is 3.3 with that haste, and 0.0083 without."}}, "RPBE": {"outcomes": {"50 to 300 °C": "no growth of Ru, with solid C favoured", "325 to 650 °C": "self-limited growth"}, "°C": [100, 150, 200, 250, 300, 350, 400], "Ru in a cycle": [0, 0, 0, 0.0071, 0.15, 0.7, 0.94], "Ru from the precursor alone, with no sink for its carbon": [0, 0, 0, 0, 0, 0, 0], "Ru from the precursor alone, if its residues can form solids, and its carbon graphite, with no barrier": [0, 0, 0.67, 5.4, 16, 1200, 11000], "C left in broken ligands by its first dose": [12, 11, 9.9, 9.7, 9.0, 8.1, 6.6], "at_300_°C_where_the_cycles_give_no_growth": {"left_on_each_nm2": {"N*": 5.3, "C*": 4.4, "CHCC*": 0.15}, "most_limiting_step": "C* + N* → CN*, in the dose and purge of N2H4. Its barrier on the bare face is 2.06 eV. Made ten times faster both ways, it raises the growth a few cycles later from 0.15 to 0.65, the most of 32 tried that pile up no residue. Over the last 20 of 200 more cycles the mean growth is 0.65 with that haste, and 0.15 without."}}, "rev-vdW-DF2, if every adsorbate crowds every other": {"50 to 400 °C": "no growth of Ru, with solid C favoured", "425 °C": "self-limited growth, with solid C favoured", "450 to 650 °C": "self-limited growth"}}, "one_simulated_cycle": {"about": "Cycle 4 of rev-vdW-DF2's simulation at 375 °C, on each nm². Only the largest amounts are given.", "doses": [{"dose": "Ru(tmm)(CO)3", "gases_given_off_less_taken_up": {"CO(g)": 8.9, "H2(g)": 6.3, "Ru(tmm)(CO)3(g)": -3.0, "N2(g)": 0.38, "HCN(g)": 0.038}, "left_after_its_purge": {"CHCC*": 5.1, "N*": 4.8, "C2*": 0.19}}, {"dose": "N2H4", "gases_given_off_less_taken_up": {"H2(g)": 39000, "N2H4(g)": -20000, "N2(g)": 20000, "HCN(g)": 12}, "left_after_its_purge": {"N*": 5.6, "C*": 3.9}}]}, "simulated_window_up_to_400_°C": {"rev-vdW-DF2": "350 to 400 °C", "r²SCAN+rVV10": "375 to 400 °C", "optB88-vdW": "350 to 400 °C", "RPBE": "325 to 400 °C", "agreement": "All have one, and share 375 to 400 °C.", "rev-vdW-DF2, if every adsorbate crowds every other": "none", "what the precursor's own deposition leaves of each window if its carbon can also become graphite with no barrier": {"rev-vdW-DF2": "none", "r²SCAN+rVV10": "none", "optB88-vdW": "none", "RPBE": "none"}, "caveat": "Within rev-vdW-DF2's window, a long dose of the precursor by itself favours solid C. It might go on decomposing on that solid, which the model can't show, so a real window may end far lower.", "solids_within_a_cycle": "At 375 °C rev-vdW-DF2 favours solid C after Ru(tmm)(CO)3, by 0.88 eV an atom. The model keeps such atoms on top, for another dose to remove, so a real film may be less pure, or that solid.", "self-limited growth, without the window's other conditions": {"rev-vdW-DF2": "325 to 400 °C", "r²SCAN+rVV10": "350 to 400 °C", "optB88-vdW": "350 to 400 °C", "RPBE": "325 to 400 °C"}}}